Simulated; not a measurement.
{"formula": "BaAg2Sn2", "space_group": "I4/mmm", "property": "relaxed structure and formation energy", "method": {"name": "r²SCAN", "program": "dft", "known_error": "On alloys and other crystals with few anions or none in our tests, it missed measured formation enthalpies by 0.05 eV per atom and volumes by 1.5% on average."}, "notes": ["A learned potential took the relaxation's first steps, and DFT finished it. No distortion of lower symmetry was looked for, except any that an order of spins or orbitals brings, so the crystal may be unstable against one.", "The values with spin–orbit coupling rest on a further run, with no atom moved. All the others leave it out.", "The hull is built from a list of measured and predicted phases of these elements, in the same method. Most of those were relaxed by a learned potential and then loosely by DFT, which in a few left the potential's cell as it was.", "In our tests the cohesive energies of 22 transition metals missed by 0.4 eV per atom on average, and a compound carries its elements' errors in proportion.", "The states at the Fermi level are averaged over about 0.1 eV.", "The formation energy is relative to bcc Ba, fcc Ag and grey Sn.", "r²SCAN puts grey tin, the reference for Sn, about 0.1 eV per atom too far below white tin, the metal (against the real difference in Mehl et al., arXiv:2010.07168). So a metal's formation energy can be about 0.1 eV too high for each Sn atom, as our fit to measured intermetallics also finds, with a wide scatter. That changes its energy above the hull only where elemental Sn is a competing phase."], "caution": "Some of these results are doubtful; see the notes after them.", "structure": {"cell": {"a": 4.848, "c": 11.505}, "sites": [["Ba", "2a", 0, 0, 0], ["Ag", "4d", 0, 0.5, 0.25], ["Sn", "4e", 0, 0, 0.3746]], "relaxed_in": "r²SCAN", "before_relaxation": {"source": "a measured one from the Crystallography Open Database", "space_group": "I4/mmm", "cell": {"a": 4.81, "c": 11.35}, "sites": [["Ba", "2a", 0, 0, 0], ["Ag", "4d", 0, 0.5, 0.25], ["Sn", "4e", 0, 0, 0.376]]}}, "values": {"formation_energy_eV_per_atom": -0.432, "energy_above_hull_meV_per_atom": 0, "cohesive_energy_eV_per_atom": 3.29, "band_gap_eV": 0.0, "states_at_fermi_level_per_eV_per_atom": 0.35, "unenhanced_sommerfeld_coefficient_mJ_per_K2_per_mol_of_atoms": 0.83, "density_g_per_cm3": 7.25, "volume_Å3_per_atom": 27.04, "magnetic_order": "none", "formation_energy_with_spin_orbit_eV_per_atom": -0.432, "band_gap_with_spin_orbit_eV": 0.0, "states_at_fermi_level_with_spin_orbit_per_eV_per_atom": 0.35, "dimensions_of_bonding": 3, "is_polar": false, "nearest_neighbours_Å": {"Ag–Sn": 2.82, "Ba–Sn": 3.72}, "neighbours": {"Ba": "8 Sn at 3.72 Å and 8 Ag at 3.76 Å [2 more Sn at 4.31 Å]", "Ag": "4 Sn at 2.82 Å, 4 Ag at 3.43 Å and 4 Ba at 3.76 Å", "Sn": "4 Ag at 2.82 Å, 1 Sn at 2.88 Å and 4 Ba at 3.72 Å [1 more Ba at 4.31 Å]"}, "lowest_mixture_of_other_formulas": [{"formula": "BaAgSn2", "space_group": "Cmcm", "share_of_atoms": 0.8, "formation_energy_eV_per_atom": -0.523, "structure_is_by_analogy": true}, {"formula": "Ag", "share_of_atoms": 0.2}], "energy_above_that_mixture_meV_per_atom": -13}, "measured": ["Measured at an unlisted temperature: a = 4.810 Å and c = 11.350 Å (Zeitschrift für Naturforschung B 27, 864, 1972; COD 7209364). The relaxed volume is 3.0% larger. In the measured cell, the relaxed fractional coordinates put every atom within 0.02 Å of its measured place.", "Measured: density 7.47 g/cm³ (ThCr2Si2 type, X-ray density, X-ray diffraction).", "Measured: volume 26.26 Å³/atom (diffraction)."], "notes_on_the_results": {"notes": ["Learned potentials relaxed some other structures of this formula and put them higher, and DFT didn't calculate them, so one may still be lower. The nearest is in space group P4/nmm, and is estimated to lie about 15 meV per atom higher.", "The relaxed crystal is itself among the listed phases, one from the Materials Project, and the Materials Project or the COD lists a sample in its space group.", "No lower state came from starting with parallel spins."]}, "run_times": {"relaxation_and_ground_state": ["r²SCAN single point, 5 runs (5 atoms): from 4 s (243 k-points, light settings) to 11 s (243 k-points, spin-polarised, light settings) on 4 vCPUs (AMD EPYC), summing to 38 s.", "r²SCAN relaxation (5 atoms, 288 k-points, 4 steps): 20 s on 4 vCPUs (AMD EPYC).", "r²SCAN single point with band energies (5 atoms, 400 k-points, bands at 153 k-points): 14 s on 4 vCPUs (AMD EPYC).", "r²SCAN single point with density of states (5 atoms, 147 k-points, 1,176-point k-mesh for the density of states): 9 s on 4 vCPUs (Intel Xeon 6975P-C).", "r²SCAN+SOC single point with density of states (5 atoms, 147 k-points, 1,176-point k-mesh for the density of states): 4 s on one H100 GPU.", "Together these used 5.4 vCPU-minutes and 4 s of an H100."]}}